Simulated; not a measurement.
{"formula": "Ta2Co3Ni3", "space_group": "Pmmm", "property": "orbital make-up of the electronic states", "method": {"name": "r²SCAN, with Löwdin's projections of the states", "program": "our DFT code", "known_error": "In our tests on 61 crystals, our DFT code and VASP agreed within 0.05 eV on a centre and 1 point on a share nine times in ten, but another choice of orbitals often changes a share by 10 to 60% of itself, and typically moves a centre by 0.1 eV, or by 0.3 for an early metal's d and 0.7 for a metal's p."}, "notes": ["Our DFT code projects the states on free atoms' orbitals, made orthogonal by Löwdin's method, and our own script averages over energy, so counts and shares are approximate.", "A shell's centre is the mean energy of the middle 80% of its filled states, over all its element's atoms, and its marks are the means around their 10% and 90% points. Its count includes its share of the bonds, so a formally empty shell has one too.", "Energies are from the Fermi level, and states are counted down to −12 eV, or −17 for Ta 5d. A shell may have gaps between its marks, so its centre is a mean and needn't be a level. Weight in a distant band can pull a mark far out, and the centre too.", "Densities of states are of both spins, and are converged to about 5%, except beside narrow peaks and in dips. Those at the Fermi level are averaged over about 0.1 eV, so beside a steep edge they take in its tail.", "The rest of the states lies in shells that aren't named, such as most elements' outer s, or in no orbital, as between the atoms. Most metals' empty p shells aren't projected on, so their neighbours' counts and shares take in part of that weight.", "These states are calculated without spin–orbit coupling, which would split Ta 5d.", "The remaining notes are on the crystal's structure and ground state.", "r²SCAN puts the magnetic metals Cr, Fe and Co too low in energy beside many of their compounds, so one that has been made can seem unstable, most of all where that element is among its competing phases."], "caution": "The crystal's structure or ground state is in some doubt; see the notes after the results.", "structure": {"cell": {"a": 3.624, "b": 3.688, "c": 7.086}, "sites": [["Ta", "2q", 0, 0, 0.2464], ["Co", "1b", 0.5, 0, 0], ["Co", "1d", 0.5, 0, 0.5], ["Co", "1e", 0, 0.5, 0], ["Ni", "1g", 0, 0.5, 0.5], ["Ni", "2t", 0.5, 0.5, 0.2497]], "relaxed_in": "r²SCAN", "starting_structure": "a calculated one from the Alexandria database"}, "values": {"filled_shells": {"Ta 5d": {"electrons_per_atom": 4.1, "centre_eV": -3.66, "lower_mark_eV": -5.4, "upper_mark_eV": -1.5}, "Co 3d": {"electrons_per_atom": 7.9, "centre_eV": -2.07, "lower_mark_eV": -4.2, "upper_mark_eV": -0.7}, "Ni 3d": {"electrons_per_atom": 8.8, "centre_eV": -2.51, "lower_mark_eV": -4.3, "upper_mark_eV": -1.0}}, "states_at_the_fermi_level_per_eV_per_atom": 0.53, "mean_states_per_eV_per_atom_in_ranges_from_the_fermi_level": {"−1.5 to 0 eV": 1.26, "−0.3 to 0 eV": 0.5, "0 to 0.3 eV": 0.34, "0 to 1.5 eV": 0.96}, "shares_at_the_fermi_level_percent": {"Co 3d": 57, "Ni 3d": 33, "Ta 5d": 5, "the rest": 5}, "states_at_the_fermi_level_per_eV_per_atom_of_its_element": {"Ta 5d": 0.11, "Co 3d": 0.8, "Ni 3d": 0.46}}, "ground_state": {"method": "r²SCAN", "program": "our DFT code", "energy_above_hull_meV_per_atom": 35, "magnetic_order": "ferromagnetic"}, "notes_on_the_results": {"notes": ["Within 1.5 eV of the Fermi level the density of states, per eV and atom and averaged over about 0.1 eV, is highest (2.16) at −1.45 eV. Within 1.5 eV of the Fermi level it is lowest (0.15) at +0.40 eV.", "The remaining notes are on the crystal's structure and ground state.", "DFT often gives a metal weak moments that the real one lacks, so this one's may not be real."]}, "run_times": {"this_property": ["Our DFT code, r²SCAN single point with density of states (8 atoms, 500 k-points, 3,240-point k-mesh for the density of states, spin-polarised): 76 s on 16 vCPUs (AMD EPYC)."]}}